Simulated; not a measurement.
{"material": "ZrO2 with Ba on 3.12% of the cation sites and Nb on 6.25% of the cation sites, stress-free", "series": ["Fluorite oxides with 1 Ba on cation sites and 2 Nb on cation sites, in a cell of 32 formula units, stress-free: the host changes", "ZrO2 with 1 X on cation sites and 2 Nb on cation sites, in a cell of 32 formula units, stress-free: the element X changes", "ZrO2 with n Ba on cation sites and 2n Nb on cation sites, in a cell of 32 formula units, stress-free: the number n changes"], "method": "Plane-wave PAW DFT in our DFT code, with static nuclei, in a neutral periodic cell of 32 formula units, Zr29Nb2BaO64. Structures were searched with the learned potential PET-MAD, which also proposed the steps, and relaxed on r²SCAN+rVV10's forces at the k-point (¼, ¼, ¼). Values in r²SCAN, PBEsol and LDA are each relaxed again in that functional, on its own lattice, and HSE06's are single points on the r²SCAN+rVV10 structures. Energies, gaps and charges are taken on four k-points that include Γ, after a search for lower electronic states, which also tries spin in the main method, and in the others if the gap is narrow. A gap is between the last filled and the first empty level there, a defect's included. The smooth cutoff is centred at 570 eV, or 510 eV in HSE06. The cell's edges are free and its angles held. The polar phase's long axis is a, its polar and spacer layers alternate along b, and its polar axis is c. Space groups are those of the pure oxides. The starting state was tested for a plateau by relaxing its atoms further, towards 0.001 eV/Å, and then its cell if they moved, and any fall of over 0.5 meV per formula unit was kept. The reversed states and any minimum on a route weren't tested so. The cations are in one fixed quasi-random arrangement. Coordinations are Hoppe's effective ones, with their weighted bond lengths. The dopants' and vacancies' sites aren't searched again in the reversed state, so it can differ in energy. Uniform reversal is a climbing elastic band on which the rows of anions along c are held in step, as is the ions' net shift along a and b. The atoms are otherwise free. A barrier is its top over the starting state. That top wasn't tested for a second unstable direction, so a lower way may lie beside it. The polarisation is half the charge that a reversal moves along c, by Berry phases. Those phases, and the images' and the reversed state's energies, are at (¼, ¼, ¼). The steepest slope is the field along c at which the band's own path would run downhill throughout. Nothing is relaxed in a field, so it only estimates the intrinsic coercive field. Real films switch by nuclei and moving walls, at lower fields. The free path holds no atoms, and its barrier depends on the cell's size. It was searched with PET-MAD, on which its way between the saddles rests. The other methods have only the saddle that is highest in the main one.", "known_errors": ["The checks against measurements give mean differences, for r²SCAN+rVV10 unless another method is named. Our marks were set beforehand. A value's is in brackets, and changes between compositions or stresses have to be within 50% of their size, with 80% going the right way.", "The polarisation by the tetragonal route, against spontaneous ones inferred from Y-doped HfO2 films: 12% off on 3 values (mark 20%). This met our marks.", "That polarisation, against √3 times the remanent one of (111) HfO2 films with Ce, Y or Zr: 2.1 times as large on 5 values (mark 20%); the changes are 46% off; 2 of 2 go the right way. This missed our marks. A remanent value counts only the part of a film that is polar and switches.", "The steepest slope of a uniform reversal's energy against its polarisation, on the route where it's least, against the coercive fields along c of (111) HfO2 films with Ce, Y or Zr: 7.7 times as large on 5 values (mark 50%). This missed our marks. Films switch by nuclei and moving walls.", "Barriers have no measured values. Other dopants weren't checked, nor the effects of vacancies or strain.", "VASP's r²SCAN+rVV10 differs by 4% on 22 barriers (of 74 meV per formula unit on average).", "In undoped crystals, on 24 barriers (of 106 meV per formula unit on average), the differences from the RPA are 5% for r²SCAN+rVV10, 7% for r²SCAN, 5% for PBEsol, 9% for LDA and 12% for HSE06.", "The free path is searched twice, the second time harder, and the lower sound one is kept. ", "Our DFT code warns that the Berry phases' mesh is coarse, but 2×2×4 k-points changed 15 polarisations by 0.3% at most.", "Another quasi-random arrangement of the dopants changed 48 uniform barriers by 11% on average, and 37 meV per formula unit at most."], "starting_state": {"r²SCAN+rVV10": {"a_b_c_A": [5.288, 5.077, 5.101], "volume_per_cation_site_A3": 34.24, "by_element": {"Nb": {"coordination": 6.5, "bond_A": 2.048, "bader_charge_e": 2.88}, "Zr": {"coordination": 6.6, "bond_A": 2.146, "bader_charge_e": 2.69}, "Ba": {"coordination": 7.0, "bond_A": 2.496, "bader_charge_e": 1.54}, "O": {"coordination": 3.3, "bond_A": 2.138, "bader_charge_e": -1.33}}, "mean_anion_shifts_from_fluorite_A": {"tetragonal_along_a": 0.361, "polar_along_c": 0.292, "antipolar_along_c": 0.284}}, "gap_eV": {"r²SCAN+rVV10": 3.31, "HSE06": 4.39}}, "uniform_reversal": {"by the tetragonal structure": {"motion": "The threefold oxygens go back through their fluorite sites, and the same layers end polar.", "barrier_meV_per_formula_unit": {"r²SCAN+rVV10": 33.7, "r²SCAN": 30.5, "PBEsol": 33.5, "LDA": 33.0, "HSE06": 29.7}, "polarisation_uC_per_cm2": {"r²SCAN+rVV10": 53.6, "r²SCAN": 50.8, "PBEsol": 54.2, "LDA": 56.8}, "steepest_slope_as_a_field_there_and_back_MV_per_cm": {"r²SCAN+rVV10": [8.6, 8.8], "r²SCAN": [7.8, 7.9], "PBEsol": [9.2, 8.8], "LDA": [9.3, 9.6]}, "reversed_state's_energy_meV_per_formula_unit": {"r²SCAN+rVV10": -6.6, "r²SCAN": -6.8, "PBEsol": -6.0, "LDA": -6.1}, "r²SCAN+rVV10": {"band": "It began as a straight one by the undistorted tetragonal structure, since a band by way of the relaxed tetragonal minimum was higher.", "anions'_mean_travel_against_the_cations_A": 0.581, "effective_charge_of_an_anion_over_that_travel_e": -1.97, "images": {"charge_switched_uC_per_cm2": [0.0, 7.2, 14.3, 21.6, 29.3, 40.2, 53.1, 65.8, 75.2, 84.7, 92.7, 99.8, 107.3], "energy_meV_per_formula_unit": [0.0, 5.6, 17.8, 29.4, 33.8, 28.0, 21.6, 27.0, 30.3, 24.3, 11.1, -1.3, -6.6], "largest_force_left_eV_per_A": 0.05}}, "top": {"r²SCAN+rVV10": {"a_b_c_A": [5.282, 5.104, 5.109], "volume_per_cation_site_A3": 34.44, "by_element": {"Nb": {"coordination": 5.5, "bond_A": 1.997, "bader_charge_e": 2.86}, "Zr": {"coordination": 6.2, "bond_A": 2.135, "bader_charge_e": 2.69}, "Ba": {"coordination": 7.7, "bond_A": 2.521, "bader_charge_e": 1.54}, "O": {"coordination": 3.0, "bond_A": 2.126, "bader_charge_e": -1.33}}, "mean_anion_shifts_from_fluorite_A": {"tetragonal_along_a": 0.315, "polar_along_c": 0.125, "antipolar_along_c": 0.1}}, "gap_eV": {"r²SCAN+rVV10": 3.63, "HSE06": 4.73}}}, "with the layers changing roles": {"motion": "The spacer layers turn polar as the polar ones turn into spacers. Halfway is the Pbcn structure, or the tetragonal one where the antipolar shift vanishes.", "barrier_meV_per_formula_unit": {"r²SCAN+rVV10": 34.2, "r²SCAN": 31.0, "PBEsol": 34.0, "LDA": 33.7, "HSE06": 30.5}, "polarisation_uC_per_cm2": {"r²SCAN+rVV10": 53.5, "r²SCAN": 50.8, "PBEsol": 54.1, "LDA": 56.6}, "steepest_slope_as_a_field_there_and_back_MV_per_cm": {"r²SCAN+rVV10": [8.7, 8.5], "r²SCAN": [7.9, 7.3], "PBEsol": [8.7, 8.8], "LDA": [9.4, 9.3]}, "reversed_state's_energy_meV_per_formula_unit": {"r²SCAN+rVV10": -0.7, "r²SCAN": -1.3, "PBEsol": -0.6, "LDA": 0.0}, "antipolar_shift_near_halfway_A": {"r²SCAN+rVV10": 0.02, "r²SCAN": -0.01, "PBEsol": 0.01, "LDA": 0.01}, "r²SCAN+rVV10": {"anions'_mean_travel_against_the_cations_A": 0.579, "effective_charge_of_an_anion_over_that_travel_e": -1.97, "images": {"charge_switched_uC_per_cm2": [0.0, 5.8, 11.8, 17.6, 23.9, 29.6, 32.7, 32.8, 58.0, 76.1, 82.7, 89.3, 95.3, 100.9, 107.1], "energy_meV_per_formula_unit": [0.0, 4.0, 13.6, 24.4, 32.2, 34.3, 33.7, 33.7, 22.5, 32.5, 30.4, 22.5, 11.9, 3.1, -0.7], "largest_force_left_eV_per_A": 0.07}}, "top": {"r²SCAN+rVV10": {"a_b_c_A": [5.283, 5.106, 5.108], "volume_per_cation_site_A3": 34.44, "by_element": {"Nb": {"coordination": 5.5, "bond_A": 1.998, "bader_charge_e": 2.86}, "Zr": {"coordination": 6.2, "bond_A": 2.136, "bader_charge_e": 2.69}, "Ba": {"coordination": 7.7, "bond_A": 2.522, "bader_charge_e": 1.54}, "O": {"coordination": 3.0, "bond_A": 2.127, "bader_charge_e": -1.33}}, "mean_anion_shifts_from_fluorite_A": {"tetragonal_along_a": 0.314, "polar_along_c": 0.124, "antipolar_along_c": 0.102}}, "gap_eV": {"r²SCAN+rVV10": 3.63, "HSE06": 4.73}}}, "across the cation planes": {"motion": "The threefold oxygens go on through a plane of cations, by the Pbcm structure. That moves charge the opposite way to the other two routes.", "barrier_meV_per_formula_unit": {"r²SCAN+rVV10": 113.2, "r²SCAN": 123.8, "PBEsol": 114.8, "LDA": 113.1, "HSE06": 141.1}, "polarisation_uC_per_cm2": {"r²SCAN+rVV10": 65.8, "r²SCAN": 67.9, "PBEsol": 65.9, "LDA": 65.3}, "steepest_slope_as_a_field_there_and_back_MV_per_cm": {"r²SCAN+rVV10": [13.3, 14.1], "r²SCAN": [13.9, 15.0], "PBEsol": [14.1, 14.8], "LDA": [14.9, 15.1]}, "reversed_state's_energy_meV_per_formula_unit": {"r²SCAN+rVV10": -0.8, "r²SCAN": -1.4, "PBEsol": -0.7, "LDA": -0.1}, "r²SCAN+rVV10": {"anions'_mean_travel_against_the_cations_A": 0.696, "effective_charge_of_an_anion_over_that_travel_e": -2.02, "images": {"charge_switched_uC_per_cm2": [0.0, 8.4, 19.6, 33.1, 49.2, 67.6, 85.9, 101.9, 114.4, 124.1, 131.7], "energy_meV_per_formula_unit": [0.0, 7.0, 33.0, 70.2, 101.5, 113.4, 99.8, 66.8, 30.2, 6.1, -0.8], "largest_force_left_eV_per_A": 0.04}}, "top": {"r²SCAN+rVV10": {"a_b_c_A": [5.309, 4.99, 5.068], "volume_per_cation_site_A3": 33.57, "by_element": {"Nb": {"coordination": 5.7, "bond_A": 1.995, "bader_charge_e": 2.85}, "Zr": {"coordination": 6.3, "bond_A": 2.135, "bader_charge_e": 2.67}, "Ba": {"coordination": 7.1, "bond_A": 2.536, "bader_charge_e": 1.53}, "O": {"coordination": 3.0, "bond_A": 2.114, "bader_charge_e": -1.32}}, "mean_anion_shifts_from_fluorite_A": {"tetragonal_along_a": 0.368, "polar_along_c": 0.647, "antipolar_along_c": 0.646}}, "gap_eV": {"r²SCAN+rVV10": 3.51, "HSE06": 4.56}}}}, "easiest_uniform_route": {"r²SCAN+rVV10": "by the tetragonal structure or with the layers changing roles (within 2 meV)", "r²SCAN": "by the tetragonal structure or with the layers changing roles (within 2 meV)", "PBEsol": "by the tetragonal structure or with the layers changing roles (within 2 meV)", "LDA": "by the tetragonal structure or with the layers changing roles (within 2 meV)", "HSE06": "by the tetragonal structure or with the layers changing roles (within 2 meV)"}, "lowest_free_path_found": {"search": "PET-MAD relaxed 14 paths, towards 3 reversed states. The one that was kept, by its r²SCAN+rVV10 top, began as the route by the tetragonal structure, taken as a moving front. It has 2 high summits in PET-MAD, of which r²SCAN+rVV10 refined 1.", "barrier_meV_per_formula_unit": {"r²SCAN+rVV10": 29.4, "r²SCAN": 24.6, "PBEsol": 29.2, "LDA": 28.3, "HSE06": 24.5}, "r²SCAN+rVV10": {"barrier_eV_per_cell": 0.94, "barrier_over_the_lowest_uniform_one": 0.87, "rows_of_oxygen_at_the_top": {"under a fifth of the way": 1, "on their way": 7, "over four fifths of the way": 0}}, "top": {"r²SCAN+rVV10": {"a_b_c_A": [5.289, 5.104, 5.11], "volume_per_cation_site_A3": 34.48, "by_element": {"Nb": {"coordination": 5.4, "bond_A": 1.987, "bader_charge_e": 2.86}, "Zr": {"coordination": 6.3, "bond_A": 2.136, "bader_charge_e": 2.69}, "Ba": {"coordination": 7.8, "bond_A": 2.526, "bader_charge_e": 1.54}, "O": {"coordination": 3.1, "bond_A": 2.127, "bader_charge_e": -1.33}}, "mean_anion_shifts_from_fluorite_A": {"tetragonal_along_a": 0.318, "polar_along_c": 0.112, "antipolar_along_c": 0.095}}, "gap_eV": {"r²SCAN+rVV10": 3.69, "HSE06": 4.8}}}, "changes": {"from": "ZrO2, stress-free", "the barrier to uniform reversal by the tetragonal structure, in meV per formula unit": {"r²SCAN+rVV10": -8.5, "r²SCAN": -10.3, "PBEsol": -8.0, "LDA": -6.0, "HSE06": -11.4, "methods_agree_on_the_sign": "yes"}, "the barrier to uniform reversal with the layers changing roles, in meV per formula unit": "Not compared, as the two cases' bands pass by different structures halfway.", "the barrier to uniform reversal across the cation planes, in meV per formula unit": {"r²SCAN+rVV10": -15.9, "r²SCAN": -18.6, "PBEsol": -20.0, "LDA": -17.6, "HSE06": -22.7, "methods_agree_on_the_sign": "yes"}, "the barrier on the lowest free path found, in meV per formula unit": {"r²SCAN+rVV10": -12.8, "r²SCAN": -16.2, "PBEsol": -12.4, "LDA": -10.0, "HSE06": -16.4, "methods_agree_on_the_sign": "yes", "note": "The two paths differ in kind, as only one has its rows in step at its top."}, "the polarisation that reverses by the tetragonal structure, in μC/cm²": {"r²SCAN+rVV10": -0.1, "r²SCAN": -0.9, "PBEsol": -0.3, "LDA": 0.4, "methods_agree_on_the_sign": "no"}, "the polarisation that reverses across the cation planes, in μC/cm²": {"r²SCAN+rVV10": -0.7, "r²SCAN": 0.1, "PBEsol": -0.3, "LDA": -0.8, "methods_agree_on_the_sign": "too close to tell"}}, "r²SCAN+rVV10_structure_at_the_top_by_the_tetragonal_structure": {"cell_A": [[10.564, 0.0, 0.0], [0.0, 10.209, 0.0], [0.0, 0.0, 10.218]], "fractional_positions": {"Nb": "0.0113 0.0034 0.0120; 0.5093 0.5123 0.5048", "Zr": "0.0030 0.0022 0.5102; 0.9923 0.2462 0.2618; 0.9851 0.2488 0.7636; 0.0078 0.5064 0.0091; 0.0019 0.5013 0.5138; 0.9890 0.7429 0.2575; 0.9954 0.7443 0.7590; 0.2478 0.0038 0.2651; 0.2446 0.0016 0.7606; 0.2569 0.2478 0.0110; 0.2499 0.2412 0.5157; 0.2433 0.4993 0.7643; 0.2587 0.7461 0.0098; 0.2477 0.7523 0.5131; 0.5114 0.0031 0.0059; 0.5083 0.0058 0.5114; 0.4973 0.2398 0.2541; 0.4870 0.2516 0.7570; 0.5077 0.4975 0.0151; 0.4924 0.7551 0.2628; 0.4911 0.7414 0.7602; 0.7453 0.9970 0.2625; 0.7395 0.0091 0.7574; 0.7546 0.2493 0.0088; 0.7550 0.2483 0.5069; 0.7473 0.4975 0.2622; 0.7401 0.5073 0.7615; 0.7504 0.7438 0.0149; 0.7593 0.7500 0.5113", "Ba": "0.2490 0.5014 0.2666", "O": "0.1545 0.1318 0.1370; 0.1013 0.1243 0.3867; 0.1406 0.1320 0.6433; 0.0946 0.1278 0.8928; 0.0778 0.3751 0.1448; 0.1380 0.3714 0.4336; 0.0726 0.4003 0.6777; 0.1627 0.3887 0.9133; 0.1245 0.6558 0.1262; 0.0921 0.6427 0.4024; 0.1495 0.6334 0.6417; 0.1034 0.6306 0.8828; 0.0763 0.9039 0.1566; 0.1570 0.8877 0.4048; 0.0901 0.8860 0.6544; 0.1682 0.8948 0.9123; 0.4044 0.0992 0.1436; 0.3530 0.1385 0.3813; 0.3930 0.1085 0.6380; 0.3509 0.1214 0.8868; 0.3681 0.3444 0.1365; 0.4199 0.3770 0.4196; 0.3224 0.3445 0.6671; 0.4102 0.3734 0.8947; 0.4089 0.6314 0.1241; 0.3771 0.6439 0.4095; 0.4038 0.5965 0.6429; 0.3506 0.6250 0.8805; 0.3284 0.8532 0.1641; 0.4041 0.8886 0.3962; 0.3369 0.8524 0.6611; 0.4173 0.8637 0.9059; 0.6506 0.1307 0.1394; 0.6068 0.1305 0.3887; 0.6423 0.1402 0.6380; 0.6006 0.1353 0.8857; 0.5978 0.3868 0.1580; 0.6589 0.3929 0.4144; 0.5748 0.3996 0.6531; 0.6597 0.3874 0.9030; 0.6494 0.6301 0.1416; 0.6062 0.6266 0.3876; 0.6455 0.6368 0.6361; 0.6023 0.6315 0.8888; 0.5896 0.8866 0.1518; 0.6547 0.8805 0.4018; 0.5867 0.8909 0.6569; 0.6715 0.8910 0.9069; 0.9049 0.1046 0.1342; 0.8523 0.1195 0.3859; 0.8921 0.1196 0.6373; 0.8502 0.1180 0.8889; 0.8336 0.3453 0.1628; 0.9012 0.3683 0.4003; 0.8294 0.3632 0.6561; 0.9057 0.3653 0.9078; 0.8910 0.6039 0.1414; 0.8513 0.6225 0.3881; 0.8936 0.6208 0.6394; 0.8525 0.6254 0.8866; 0.8333 0.8504 0.1613; 0.9048 0.8689 0.4028; 0.8394 0.8655 0.6581; 0.9276 0.8696 0.9159"}}, "run_times": ["tighter r²SCAN+rVV10 relaxations of the phases in our DFT code, 12 runs (96 atoms): 45 to 86 s each on 8 vCPUs (AMD EPYC 9755).", "one route's r²SCAN+rVV10 relaxations and elastic bands in our DFT code, with starts and steps from PET-MAD, 4 runs (96 atoms): 558 to 3,275 s each on 8 vCPUs (AMD EPYC 9755).", "a search for paths with PET-MAD, and its r²SCAN+rVV10 saddles in our DFT code, 2 runs (96 atoms): 1,071 to 1,368 s each on 16 vCPUs (AMD EPYC).", "r²SCAN+rVV10 single points in our DFT code, with a search for lower electronic states and Bader charges (96 atoms): 867 s on 8 vCPUs (AMD EPYC).", "the phases, bands and saddle relaxed again in r²SCAN, in our DFT code, with steps from PET-MAD (96 atoms): 2,187 s on 8 vCPUs (AMD EPYC).", "tighter r²SCAN relaxations of the phases in our DFT code (96 atoms): 308 s on 8 vCPUs (AMD EPYC 9755).", "r²SCAN single points in our DFT code, with a search for lower electronic states (96 atoms): 766 s on 8 vCPUs (AMD EPYC 9755).", "the phases, bands and saddle relaxed again in PBEsol, in our DFT code, with steps from PET-MAD (96 atoms): 1,063 s on 8 vCPUs (AMD EPYC).", "tighter PBEsol relaxations of the phases in our DFT code (96 atoms): 223 s on 8 vCPUs (AMD EPYC 9755).", "PBEsol single points in our DFT code, with a search for lower electronic states (96 atoms): 172 s on 8 vCPUs (AMD EPYC 9755).", "the phases, bands and saddle relaxed again in LDA, in our DFT code, with steps from PET-MAD (96 atoms): 1,972 s on 8 vCPUs (AMD EPYC).", "tighter LDA relaxations of the phases in our DFT code (96 atoms): 129 s on 8 vCPUs (AMD EPYC 9755).", "LDA single points in our DFT code, with a search for lower electronic states (96 atoms): 152 s on 8 vCPUs (AMD EPYC 9755).", "HSE06 single points in our DFT code, with a search for lower electronic states (96 atoms): 56 s on one H100.", "r²SCAN+rVV10 single points in our DFT code, with a search for lower electronic states and Berry phases (96 atoms): 1,739 s on 8 vCPUs (AMD EPYC).", "r²SCAN single points in our DFT code, with a search for lower electronic states and Berry phases (96 atoms): 2,579 s on 8 vCPUs (AMD EPYC 9755).", "PBEsol single points in our DFT code, with a search for lower electronic states and Berry phases (96 atoms): 639 s on 8 vCPUs (AMD EPYC 9755).", "LDA single points in our DFT code, with a search for lower electronic states and Berry phases (96 atoms): 491 s on 8 vCPUs (AMD EPYC 9755).", "r²SCAN+rVV10 single points in our DFT code, with a search for lower electronic states, 2 runs (96 atoms): 177 to 199 s each on 8 vCPUs (AMD EPYC 9755)."]}